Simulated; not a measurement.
{"step": "H2O* → OH* + H*", "covered_by": "I*, 7 in the cell, or 6.3 a nm²", "face": "Mo(321)", "about": "Part of a network of reactions for the thermal atomic layer deposition of Mo on itself. The slab was cut from the crystal at rev-vdW-DF2's lattice (a = 3.149 Å), and is 8.2 Å thick, with its lowest 45% of atoms held. It has narrow (110) terraces, between close-packed steps. In rev-vdW-DF2's tests of this slab with Cl, CO and an adatom, a finer k-mesh than the energies' moved an energy of adsorption by up to 0.02 eV (0.9%), a wider cell (where the site was the same) by 0.010 eV (0.5%), and more held layers by 0.007 eV (0.4%), where the percentages are of those energies' mean size.", "method": "Plane-wave PAW DFT in our DFT code. rev-vdW-DF2 made the structures and vibrations, from starts that learned potentials proposed, and r²SCAN+rVV10, optB88-vdW and RPBE are single points on those structures. optB88-vdW is close kin to rev-vdW-DF2, so their agreement shows little. RPBE has no dispersion, so it binds large fragments too weakly, to the slab and to each other. A star marks what is adsorbed. Energies are electronic, with no zero-point energy unless they say so. PET-MAD ran with D3 dispersion. The slab is Mo66, with its lowest 30 atoms held, in a cell of 1.11 nm² by 25 Å, with a dipole correction. Its k-mesh is 2×2 shifted for structures and 3×3 for energies, which are extrapolated from a Gaussian smearing of 0.2 eV. Each energy had a search for lower electronic states. rev-vdW-DF2's also tested for a magnet, and the other methods have spin only where it found one. In a bond or a structure the slab's atoms are marked (s) and the layer's (l), and z is from the slab's highest atom under the layer alone. Atoms count as bonded within 1.22 times the sum of their covalent radii plus 0.1 Å, and hollows of different stacking aren't told apart. Wavenumbers are with the slab held still, so by the reduced mass the stretch of a bond to one of its atoms is too low, by up to about half where that atom is much the lighter. The layer is held still too, so the stretch of a heavy atom's bond to one of its light atoms can be several times too low. The layer's copies are spectators, and whatever the equation names is added to them. Every structure has that same count, which stay whole on the slab but are arranged anew, and its energy is taken against the layer alone, as its own search arranged it, which needn't be the lowest way. What is added can squeeze the spectators into the rest of a small cell, which can cost more than on a wide face at this coverage. Only a metal atom that is added, bare or in a complex, may bond to spectators, and not if one of its ligands is their like. Any other bond to one counts as another species, and so as another step. Whether such a layer would form, or last at a process's temperature, isn't tested here. Each reactant and product is at its lowest found, in a cell of its own with the whole layer.", "the_layer_alone_in_rev-vdW-DF2": {"copies_by_their_bonds": {"I to 3 Mo": 3, "I to 2 Mo": 3, "I to 5 Mo": 1}}, "search": "The learned potential PET-MAD began 18 scans and 40 guesses with the bonds half made, tried tops in 64 further arrangements of the spectators, and refined the lowest. DFT tried 3 of its lowest paths, and a lower one may exist. Moves between sites, of the spectators too, are taken to be faster than the step.", "known_errors": ["Against 15 barriers of small molecules on Ru, Rh, Ir and NiAl, derived from measurements (three are those of functionals that match molecular beams, one of them RPBE), the mean absolute error was 0.41 eV (46% of the mean size) in rev-vdW-DF2, 0.50 (55%) in r²SCAN+rVV10, 0.35 (39%) in optB88-vdW and 0.16 (18%) in RPBE. On average rev-vdW-DF2 put the 7 from the gas 0.56 eV (77%) too low, the 5 splittings on the surface 0.29 eV (31%) too low and the 3 recombinations 0.28 eV (22%) too high. In rev-vdW-DF2, 29 differences between them of over 0.2 eV (0.87 on average) were 58% off, and 86% had the right sign. So rev-vdW-DF2 missed our pass mark (0.2 eV and 25%, with differences under 50% off and 85% right in sign). RPBE met it. Trends between faces are barely tested. No measured case had a halogen, a precursor or a large ligand, or was on Mo or a silicide.", "That check is of clean faces. Among spectators only two values were checked, water's binding among O on Ru and CO's barrier to burning among O on Rh (with 0.44 of a layer, against the measured 0.5), and the mean absolute error was 0.18 eV (20% of the mean size) in rev-vdW-DF2, 0.33 (37%) in r²SCAN+rVV10, 0.18 (21%) in optB88-vdW and 0.27 (30%) in RPBE. These are too few for a pass.", "A lower arrangement may exist. A fragment that is no step's reactant has seldom had such a start.", "Of 161 random states and tops on covered faces, a search twice as long from another seed found one lower by over 0.1 eV for 29 (18%), by 1.12 eV at most, and only a higher one for 25. It found one for 1 of the 2 that had none.", "In 14 random cases with no spin in the narrower cells, VASP's r²SCAN+rVV10 gave the saddles' heights over their two ends within 0.008 eV of this program's on average (1.0% of their mean size), and 0.04 eV at worst."], "outcome": "The top is a saddle that was converged on DFT's forces, with a negative curvature along its mode. DFT relaxations from its two sides gave the structures before and after it. Those could stop at 0.05 eV/Å, so either may be a shelf and no true minimum.", "top_above_the_reactants_eV": {"covered": {"rev-vdW-DF2": 0.43, "r²SCAN+rVV10": 0.46, "optB88-vdW": 0.47, "RPBE": 0.57, "range": "0.14 eV, 29% of their mean size (0.04 eV without RPBE)"}, "clean": {"rev-vdW-DF2": 0.36, "r²SCAN+rVV10": 0.39, "optB88-vdW": 0.38, "RPBE": 0.54}}, "top_above_the_free_molecule_eV": {"covered": {"rev-vdW-DF2": -0.17, "r²SCAN+rVV10": -0.31, "optB88-vdW": -0.17, "RPBE": 0.42, "range": "0.73 eV, 273% of their mean size (0.14 eV without RPBE)", "signs": "differ, but only by RPBE's"}, "clean": {"rev-vdW-DF2": -0.49, "r²SCAN+rVV10": -0.58, "optB88-vdW": -0.47, "RPBE": 0.07}}, "top_above_the_products_eV": {"covered": {"rev-vdW-DF2": 1.61, "r²SCAN+rVV10": 1.78, "optB88-vdW": 1.63, "RPBE": 1.56, "range": "0.22 eV, 13% of their mean size (0.17 eV without RPBE)"}, "clean": {"rev-vdW-DF2": 2.08, "r²SCAN+rVV10": 2.3, "optB88-vdW": 2.15, "RPBE": 2.2}}, "reaction_energy_eV": {"covered": {"rev-vdW-DF2": -1.18, "r²SCAN+rVV10": -1.32, "optB88-vdW": -1.15, "RPBE": -0.99, "range": "0.33 eV, 28% of their mean size (0.17 eV without RPBE)", "signs": "agree"}, "clean": {"rev-vdW-DF2": -1.72, "r²SCAN+rVV10": -1.91, "optB88-vdW": -1.76, "RPBE": -1.67}}, "rise_of_the_top_from_the_clean_face_eV": {"rev-vdW-DF2": 0.32, "r²SCAN+rVV10": 0.28, "optB88-vdW": 0.3, "RPBE": 0.36, "range": "0.08 eV, 25% of their mean size (0.04 eV without RPBE)", "signs": "agree"}, "rates": {"about": "By transition-state theory, at kT/h over the highest in free energy of the top and the two sides, with no tunnelling, diffusion or count of equivalent paths. Where two fragments meet, a constant is per site, and is to be multiplied by both coverages. The adsorbate's atoms vibrate harmonically on a rigid slab, with imaginary modes and those under 50 cm⁻¹ raised to that, which understates the entropy of what is loosely bound. They leave out the layer's own vibrations and the entropy of its arrangements.", "°C": [200, 300, 400], "forward": {"rev-vdW-DF2_zero_point_change_to_the_top_eV": -0.19, "rev-vdW-DF2_prefactor_over_the_top_at_300_°C_per_s": "1.4e+12", "log10_rate_constant_per_s": {"rev-vdW-DF2": [9.5, 10.0, 10.4], "r²SCAN+rVV10": [9.3, 9.8, 10.2], "optB88-vdW": [9.1, 9.7, 10.1], "RPBE": [8.1, 8.8, 9.3], "range": [1.4, 1.2, 1.1], "range_without_RPBE": [0.4, 0.3, 0.3]}}, "backward": {"rev-vdW-DF2_zero_point_change_to_the_top_eV": -0.1, "rev-vdW-DF2_prefactor_over_the_top_at_300_°C_per_s": "9.4e+12", "log10_rate_constant_per_s": {"rev-vdW-DF2": [-3.2, -0.3, 1.7], "r²SCAN+rVV10": [-5.0, -1.8, 0.4], "optB88-vdW": [-3.4, -0.5, 1.6], "RPBE": [-2.7, 0.1, 2.1], "range": [2.3, 1.9, 1.7], "range_without_RPBE": [1.8, 1.5, 1.3]}}, "from_the_gas": {"about": "Of an ideal gas that is trapped at every collision, and then either leaves or takes this step, on 15 sites a nm². It assumes a free way to where the path begins, which may be a ready hole in the layer, so the real chance may be orders of magnitude lower.", "collisions_per_site_and_s_at_10_Pa": [19000.0, 17000.0, 16000.0], "log10_chance_per_collision_if_the_way_in_is_free": {"rev-vdW-DF2": [-0.4, -0.7, -1.0], "r²SCAN+rVV10": [0.0, -0.1, -0.3], "optB88-vdW": [-0.4, -0.7, -1.0], "RPBE": [-6.5, -5.9, -5.4], "range": [6.5, 5.8, 5.1], "range_without_RPBE": [0.4, 0.6, 0.7]}}}, "in_rev-vdW-DF2": {"apart": {"H2O*": "O to 1 Mo", "H*": "H to 2 Mo", "OH*": "O to 2 Mo"}, "along_the_path": {"before": {"eV_against_the_top_on_the_structures_mesh": -0.27, "parting_O1–H2_Å": 1.0, "bonded": "O to 2 Mo"}, "top": {"eV_against_the_top_on_the_structures_mesh": 0.0, "parting_O1–H2_Å": 1.28, "bonded": "O to 2 Mo"}, "after": {"eV_against_the_top_on_the_structures_mesh": -1.56, "parting_O1–H2_Å": 3.13, "bonded": "O to 2 Mo; H to 3 Mo"}}, "at_the_top": {"bonds_to_the_slab_Å": {"O1–Mo(s)": [2.21, 2.29]}, "own_bonds_Å": {"O1–H3": 0.99}, "bader_charge_e": -0.42, "bader_charges_e": {"O1": -1.14, "H2": 0.17, "H3": 0.55}, "work_function_eV": {"the_layer_alone": 4.52, "with_it": 4.38}, "wavenumbers_cm-1": "1395i 215 252 385 508 542 716 1159 3437", "to_the_nearest_spectators_Å": ["O1–I(l) 3.24", "H2–I(l) 3.25", "H2–I(l) 3.34"], "structure_Å": "O1 0.00 0.00 1.05; H2 0.70 0.81 0.35; H3 0.04 0.15 2.02; Mo(s) -2.02 -0.11 -0.02; Mo(s) 0.04 -1.92 -0.06; I(l) -2.75 1.00 2.44; I(l) 3.51 1.41 1.87; I(l) 0.10 3.81 1.67"}}, "doubts": ["The barrier to getting through the layer from the gas has no estimate here, and may be what limits this step."], "run_times": ["a search for a fragment's layers with the learned potential PET-MAD (78 atoms): 1,413 s on 16 vCPUs (AMD EPYC).", "anneals by molecular dynamics, and relaxations with a learned potential, and not DFT (73 atoms): 92 s on one shared H100.", "relaxations with a learned potential, and not DFT (73 atoms): 1 s on one shared H100.", "rev-vdW-DF2 relaxation of a slab in our DFT code, 4 runs (73 atoms): 122 to 233 s each on 16 vCPUs (AMD EPYC).", "rev-vdW-DF2 single point on a slab in our DFT code, with a search for lower electronic states, 3 runs (73 to 76 atoms): 36 to 851 s each on 16 vCPUs (AMD EPYC, Intel Xeon).", "a search for a fragment's poses with the learned potential PET-MAD (69 atoms): 110 s on 16 vCPUs (AMD EPYC).", "a search for a step's saddles with the learned potential PET-MAD, 2 runs (69 to 76 atoms): 371 to 952 s each on 16 vCPUs (AMD EPYC).", "a search for a fragment's poses among spectators with the learned potential PET-MAD (76 atoms): 347 s on 16 vCPUs (Intel Xeon).", "rev-vdW-DF2 search for a saddle and its ends in our DFT code, with the learned potential PET-MAD choosing the steps (76 atoms): 2,366 s on 16 vCPUs (AMD EPYC).", "r²SCAN+rVV10 single point on a slab in our DFT code, with a search for lower electronic states, 2 runs (73 to 76 atoms): 134 to 234 s each on 16 vCPUs (AMD EPYC).", "optB88-vdW single point on a slab in our DFT code, with a search for lower electronic states, 2 runs (73 to 76 atoms): 87 to 252 s each on 16 vCPUs (AMD EPYC, Intel Xeon).", "RPBE single point on a slab in our DFT code, with a search for lower electronic states, 2 runs (73 to 76 atoms): 59 to 60 s each on 16 vCPUs (AMD EPYC, Intel Xeon).", "rev-vdW-DF2 force constants of an adsorbate by finite differences in our DFT code (76 atoms): 398 s on 16 vCPUs (Intel Xeon)."]}